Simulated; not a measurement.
{"formula": "C16H14MnN8", "space_group": "P2_1/c", "property": "relaxed structure and formation energy", "method": {"name": "r²SCAN+rVV10", "program": "dft", "known_error": "On molecular and organic crystals with hydrogen in our tests, none with a Hubbard U, it put 14 formation energies 0.1 eV per atom below their measured enthalpies, and made volumes 5% too small, on average. Its competing phases and elements may have used any of our builds. Put on one zero, their energies agreed within 0.13 meV per atom in nine of ten, but about one magnetic run in fifty ended in another state."}, "notes": ["The hull is built from a list of measured and predicted phases of these elements, in the same method. Most of those were relaxed by a learned potential and then loosely by DFT, which in a few left the potential's cell as it was.", "In our tests the cohesive energies of 22 transition metals missed by 0.4 eV per atom on average, and a compound carries its elements' errors in proportion.", "The formation energy leaves out zero-point energy, which matters with so much hydrogen.", "An organic compound can lie far above the hull and still keep, since its bonds change only over high barriers.", "The groups are judged by their atoms' distances, and leave out bonds to metals.", "A label such as C1 counts that element's sites, in the structure's order.", "Our list of phases has no other structure of this formula, so none was compared.", "Its gap is called direct or indirect in the zone of the magnetic cell, which is twice as large as the crystal's primitive cell and folds its bands.", "Without a U, the gap in r²SCAN+rVV10 of a compound with moments on an open d shell can be several times too narrow.", "r²SCAN+rVV10 can choose the wrong magnetic order, or give one to a crystal that really has none."], "caution": "Some of these results are doubtful; see the notes after them.", "values": {"formation_energy_eV_per_atom": 0.003, "energy_above_hull_meV_per_atom": 220, "cohesive_energy_eV_per_atom": 5.07, "band_gap_eV": 2.23, "gap_is_direct": true, "least_direct_gap_eV": 2.23, "density_g_per_cm3": 1.49, "volume_Å3_per_atom": 10.64, "magnetic_order": "antiferromagnetic", "kind_of_order_is_decided_in_this_method": true, "net_moment_μB_per_formula_unit": 0.0, "covalent_groups_of_non_metals_per_formula_unit": {"C6H7N": 2, "C2N3": 2}, "dimensions_of_bonding": 1, "is_polar": false, "nearest_neighbours_Å": {"C–H": 1.08, "C–N": 1.17, "C–C": 1.38, "Mn–N": 2.18}, "neighbours": {"Mn": "6 N (2 at 2.18, 2 at 2.21 and 2 at 2.24 Å) [MnN₆ octahedron]", "C1 and C5": "1 H at 1.08 to 1.09 Å, 1 N at 1.34 Å and 1 C at 1.38 Å (N–C–C 123°)", "C2 and C3": "2 N at 1.17 to 1.29 Å (174° apart)", "C4 and C7": "1 H at 1.08 Å and 2 C at 1.38 to 1.40 Å (C–C–C 120°)", "C6": "3 C (1 at 1.39, 1 at 1.40 and 1 at 1.49 Å)", "C8": "3 H at 1.09 Å and 1 C at 1.49 Å", "N1 and N2": "1 C at 1.17 Å and 1 Mn at 2.18 to 2.21 Å (C–N–Mn 130 to 170°)", "N3": "2 C at 1.34 Å (118° apart) and 1 Mn at 2.24 Å", "N4": "2 C at 1.29 Å (124° apart)", "H1, H2, H3, H4, H5, H6 and H7": "1 C at 1.08 to 1.09 Å"}, "lowest_mixture_of_other_formulas": [{"formula": "C", "share_of_atoms": 0.365}, {"formula": "NH3", "space_group": "P2_13", "share_of_atoms": 0.359, "formation_energy_eV_per_atom": -0.365, "structure_is_from": "the Materials Project"}, {"formula": "C3H6N6", "space_group": "P2_1/c", "share_of_atoms": 0.224, "formation_energy_eV_per_atom": -0.23}, {"formula": "MnN", "space_group": "Fm-3m", "share_of_atoms": 0.051, "formation_energy_eV_per_atom": -0.664, "structure_is_from": "the Materials Project"}], "energy_above_that_mixture_meV_per_atom": 220}, "structure": {"cell": {"a": 8.342, "b": 13.992, "c": 7.32, "beta": 103.71}, "sites": [["Mn", "2a", 0, 0, 0], ["C", "4e", 0.0877, 0.2185, -0.019], ["C", "4e", 0.1674, 0.5755, 0.9361], ["C", "4e", 0.2075, 0.595, 0.2521], ["C", "4e", 0.1743, 0.1968, 0.521], ["C", "4e", 0.3128, 0.1307, 0.1303], ["C", "4e", 0.3382, 0.1986, 0.6235], ["C", "4e", 0.4074, 0.2123, 0.1775], ["C", "4e", 0.435, 0.1086, 0.6739], ["N", "4e", 0.1166, 0.5406, 0.7887], ["N", "4e", 0.1949, 0.5785, 0.405], ["N", "4e", 0.1547, 0.1329, 0.0352], ["N", "4e", 0.2313, 0.6197, 0.0907], ["H", "4e", -0.0406, 0.218, 0.9043], ["H", "4e", 0.1153, 0.1296, 0.4715], ["H", "4e", 0.3637, 0.0602, 0.1705], ["H", "4e", 0.3789, 0.0642, 0.7651], ["H", "4e", 0.5654, 0.5668, 0.9525], ["H", "4e", 0.4377, 0.623, 0.7522], ["H", "4e", 0.4665, 0.7065, 0.2411]], "relaxed_in": "r²SCAN+rVV10", "before_relaxation": {"source": "a measured one from the Crystallography Open Database", "space_group": "P2_1/c", "cell": {"a": 9.521, "b": 13.338, "c": 7.457, "beta": 107.99}, "sites": [["Mn", "2a", 0, 0, 0], ["C", "4e", 0.1117, 0.2254, 0.0428], ["C", "4e", 0.1713, 0.5954, 0.922], ["C", "4e", 0.1779, 0.5972, 0.226], ["C", "4e", 0.2039, 0.1932, 0.5843], ["C", "4e", 0.3022, 0.1189, 0.1332], ["C", "4e", 0.3528, 0.2058, 0.6531], ["C", "4e", 0.4009, 0.1967, 0.1776], ["C", "4e", 0.459, 0.1185, 0.7001], ["N", "4e", 0.1288, 0.5723, 0.7676], ["N", "4e", 0.1402, 0.5744, 0.3503], ["N", "4e", 0.1578, 0.1312, 0.0667], ["N", "4e", 0.2309, 0.6278, 0.0941], ["H", "4e", 0.0106, 0.237, 0.9951], ["H", "4e", 0.1644, 0.1288, 0.5653], ["H", "4e", 0.339, 0.0539, 0.1509], ["H", "4e", 0.4047, 0.0568, 0.6717], ["H", "4e", 0.4742, 0.623, 0.8732], ["H", "4e", 0.486, 0.6202, 0.6682], ["H", "4e", 0.4985, 0.6833, 0.2752]]}}, "measured": ["The calculation began from the structure of COD 4504948 (Ghoshal et al., Crystal Growth & Design, 2005, doi:10.1021/cg049669y)."], "notes_on_the_results": {"notes": ["DFT reaches this structure both by itself and after a learned potential has taken the relaxation's first steps. No distortion of lower symmetry was looked for, except any that an order of spins or orbitals brings, so the crystal may be unstable against one.", "The crystal's relaxation moved far from the starting structure.", "Its volume ends 8% smaller and its cell's a ends 12% shorter than in the measured structure from which it began. The calculation leaves out thermal and zero-point expansion.", "The strongest bonds, judged by their lengths, form chains, and the shortest contact between those is N–H at 2.35 Å. Between atoms other than H it is C–N at 3.35 Å.", "The formation energy is relative to antiferromagnetic δ-Mn (lower in r²SCAN+rVV10 than its usual form), graphite, N₂ molecules and H₂ molecules.", "The spins lie 7.3 Å or more apart and hardly couple, so they would be paramagnetic at all but the lowest temperatures."]}, "run_times": {"relaxation_and_ground_state": ["The learned potential PET-OMat, first guess at the structure, which DFT may not use (78 atoms): 30 s on 4 vCPUs (AMD EPYC).", "r²SCAN+rVV10 single point, 2 runs (78 atoms, 12 k-points, spin-polarised): 19 to 20 s each on 16 vCPUs (AMD EPYC).", "r²SCAN+rVV10 relaxation (78 atoms, 12 k-points, spin-polarised, 22 steps): 2.4 min on 16 vCPUs (AMD EPYC).", "r²SCAN+rVV10 relaxation, 15 runs (spin-polarised): from 17 s (78 atoms, 8 k-points, 2 steps) to 2.7 min (156 atoms, 6 k-points, 18 steps) on 16 vCPUs (AMD EPYC), summing to 18 min.", "r²SCAN+rVV10 single point, 38 runs (spin-polarised, light settings): from 11 s (78 atoms, 12 k-points) to 86 s (156 atoms, 36 k-points) on 16 vCPUs (AMD EPYC), summing to 21 min.", "r²SCAN+rVV10 single point with band energies, 2 runs (156 atoms, 24 k-points, spin-polarised): 5.9 min (bands at 73 k-points) and 6.4 min (bands at 43 k-points) on 16 vCPUs (AMD EPYC).", "Together these used 14 vCPU-hours."]}}